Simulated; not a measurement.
{"material": "amorphous SiO₂/largely crystalline HfO₂ with an oxide layer of 75% Ce and 25% Lu", "family": "dipole layers between amorphous silica and largely crystalline hafnia", "design": {"dopant": "Lu", "codopant": "Ce", "share": 75}, "added_cations_1e14_per_cm2": {"Ce": 5.44, "Lu": 1.81}, "method": "Learned potentials made this structure. NEP89 quenched the two films, and PET-MAD relaxed them, and then, with every mass set to 25 u, melted the middle of the stack at 5000 K, held it at 3200 K for 4.5 ps, cooled it to 1400 K in 9 ps and then to 100 K, and relaxed it. r²SCAN at 500 eV (PAW, Γ point, dipole correction) then relaxed it for up to 12 steps, towards 0.12 eV/Å. Atoms tagged 0 stayed where the potentials put them, and those tagged 2 moved as one body. The undoped stacks' and crystalline oxides' values were calculated beforehand in the DFT code, with the same PAW files. A threshold shift is the vacuum step of a blank, which is the same stack with a layer of HfO₂, less this stack's.", "check_against_measurements": "This method missed its check: for six elements, differences between mean shifts were 0.32 V off, where 0.25 was allowed and predicting no change gives 0.44. That supports a large change's direction, and not its size. The other quantities are unchecked. No measured shift was compared for Ce. No measured shift was compared for Lu.", "limits": "There is no silicon channel, gate metal or fixed charge, and the layer was put at the interface by hand. The potentials have no explicit long-range electrostatics. PET-MAD's energies favour large dipoles more than r²SCAN's do, so it probably exaggerates differences between layers. The slab's free faces can set its gap. The melt's height is fixed by an assumed volume for each oxide, which the added thickness mostly repeats.", "note": "This is one small glass. Its step scatters from glass to glass by 0.6 to 1.2 V, depending on the layer, so only the mean of many is a prediction. A state's shares are as the DFT code divides it among the atoms, and another division would give other shares.", "zero_of_the_shifts": "The blank only adds HfO₂ to HfO₂, which should shift nothing, yet its vacuum step lies 0.26 ± 0.05 V from that of the stack with no layer, for an unknown cause. So the zero of these shifts is unsure by about that much, and those from the blank were mostly more negative than the measured ones.", "threshold_shift_of_all_cells_V": {"mean": -0.427, "standard_error": 0.062, "cells": 127, "mean_from_the_stack_with_no_layer": -0.159}, "r2SCAN": {"vacuum_step_hafnia_less_silica_eV": -2.26, "slab_gap_eV": 1.577, "highest_filled_state_shares": {"O": 0.9, "Si": 0.02, "Hf": 0.0, "Lu": 0.05, "Ce": 0.03}, "lowest_empty_state_shares": {"O": 0.03, "Si": 0.0, "Hf": 0.0, "Lu": 0.0, "Ce": 0.97}, "threshold_shift_V": 0.333, "largest_force_left_eV_per_angstrom": 0.095, "dopants": {"Ce": {"effective_coordination_number": 4.69, "oxygen_bond_angstrom": 2.209, "share_of_its_oxygens_on_Si": 0.35, "share_of_its_oxygens_on_Hf": 0.65}, "Lu": {"effective_coordination_number": 4.4, "oxygen_bond_angstrom": 2.135, "share_of_its_oxygens_on_Si": 0.56, "share_of_its_oxygens_on_Hf": 0.44}}, "Si_O_Si_bridges": 38, "oxygens_on_one_Si": 20, "O_O_bonds": 0}, "structure_from_the_learned_potentials": {"cell_angstrom": [10.5, 10.5, 29.0], "elements": "O O O O Si O O Si Si Si O O Si O O O O Si Si O O O O O Si Si O Si O O O O O Si Si Si O Si Si Si Si O O O O O O Si O O O O O O O O O O Si Si Si O O Si O O Si O O O Si O O O O O Hf O O Hf O O O O Hf O O O O O O O Hf O Hf O Hf O O Hf O O Hf Hf Hf Hf O Hf Hf O O Hf O O Hf O O O O O O Hf Hf O Hf O O O O O Hf Hf Hf O O Hf O Hf O O Hf O O O Lu O Ce O Lu Ce O O Ce Ce O Ce O O Ce O O O O O O O O", "tags": "10110100000110001001000101100101011111111000110110010101111011101001000121111222212212211111221112221112111221121212212121112112121222221221122211111111111111111111111", "positions_angstrom": [[2.333, 6.111, 10.261], [8.428, 9.501, 7.21], [1.337, 2.559, 9.291], [1.989, 2.21, 11.765], [6.46, 1.243, 5.733], [4.15, 6.147, 12.219], [7.334, 5.438, 5.45], [0.918, 10.482, 6.248], [5.293, 10.36, 7.978], [8.407, 6.592, 5.909], [3.147, 2.494, 5.816], [10.028, 9.084, 14.121], [7.43, 8.088, 11.065], [2.041, 4.934, 5.787], [6.105, 4.55, 7.7], [6.341, 0.931, 7.326], [5.023, 10.32, 9.572], [0.314, 2.493, 8.06], [7.405, 8.448, 7.905], [1.54, 0.054, 9.966], [0.814, 1.424, 6.97], [8.409, 8.034, 5.078], [5.873, 8.886, 7.517], [4.768, 5.26, 9.918], [0.693, 5.272, 6.654], [4.809, 9.325, 10.847], [5.441, 1.592, 11.753], [3.574, 0.929, 5.862], [9.287, 2.164, 8.453], [5.294, 2.716, 9.402], [3.861, 0.274, 7.337], [3.806, 9.864, 12.009], [2.281, 0.068, 5.35], [0.589, 9.538, 9.074], [7.561, 4.083, 18.174], [9.08, 8.012, 13.437], [7.06, 6.55, 11.38], [0.939, 6.454, 9.491], [9.035, 1.156, 9.722], [0.089, 6.31, 16.827], [3.685, 9.506, 13.662], [7.872, 6.982, 7.401], [10.147, 10.115, 5.299], [5.003, 0.852, 5.064], [6.223, 9.045, 11.554], [0.641, 8.044, 9.657], [0.218, 3.897, 7.319], [6.331, 2.216, 10.602], [3.134, 0.394, 14.227], [9.927, 5.966, 5.883], [1.153, 6.205, 7.882], [4.236, 7.925, 10.216], [7.592, 0.254, 5.073], [7.398, 4.299, 16.566], [3.555, 4.084, 7.827], [7.482, 1.163, 10.09], [1.704, 6.473, 16.709], [7.101, 3.56, 11.099], [1.176, 1.552, 10.573], [6.264, 4.364, 6.068], [3.844, 6.422, 10.657], [9.622, 10.196, 9.32], [10.411, 5.541, 10.349], [4.898, 4.13, 8.741], [1.763, 5.087, 13.531], [6.743, 2.852, 5.619], [3.355, 4.049, 6.202], [5.982, 1.873, 15.992], [0.94, 9.397, 7.452], [4.732, 4.597, 5.513], [8.635, 9.6, 5.601], [7.596, 8.387, 9.491], [4.573, 9.522, 22.121], [9.746, 7.646, 16.465], [1.355, 0.621, 16.545], [0.949, 1.046, 19.416], [5.649, 3.76, 15.432], [7.342, 0.776, 23.881], [2.044, 9.52, 21.915], [0.802, 2.522, 23.503], [7.342, 7.778, 23.892], [4.406, 4.274, 20.259], [7.342, 4.271, 23.887], [4.899, 4.276, 23.929], [5.914, 8.049, 15.611], [4.898, 7.77, 23.932], [4.578, 2.524, 22.116], [9.513, 7.781, 20.231], [6.539, 7.968, 19.516], [7.228, 5.448, 19.022], [4.414, 6.13, 18.357], [4.034, 7.766, 20.286], [6.047, 2.523, 23.51], [9.82, 9.522, 22.124], [3.044, 7.713, 18.137], [1.11, 3.994, 19.766], [5.02, 2.301, 19.855], [4.9, 0.775, 23.932], [7.293, 6.031, 21.932], [6.046, 9.522, 23.513], [3.846, 0.662, 20.378], [6.379, 3.047, 18.578], [2.424, 0.541, 18.174], [0.797, 6.023, 23.506], [10.103, 2.617, 19.838], [10.35, 9.696, 19.815], [9.183, 9.544, 18.23], [3.459, 7.772, 22.401], [6.042, 6.023, 23.513], [1.912, 6.393, 19.231], [4.003, 9.596, 18.303], [8.706, 7.774, 22.414], [9.528, 6.394, 13.489], [7.292, 9.524, 21.928], [5.489, 6.131, 19.96], [4.576, 6.024, 22.113], [10.154, 4.276, 23.934], [1.465, 9.121, 18.587], [2.095, 7.776, 23.879], [3.638, 2.244, 18.402], [9.822, 6.026, 22.12], [8.187, 5.843, 15.129], [5.177, 9.529, 19.942], [9.142, 0.805, 20.346], [3.462, 4.274, 22.398], [5.178, 9.235, 14.246], [9.972, 5.124, 15.892], [2.049, 2.525, 21.915], [4.032, 7.742, 16.344], [2.095, 4.27, 23.872], [8.146, 7.723, 18.222], [3.464, 0.773, 22.398], [8.71, 4.275, 22.413], [10.155, 0.774, 23.932], [9.825, 2.526, 22.12], [0.8, 9.52, 23.505], [9.207, 4.352, 20.436], [8.712, 0.774, 22.41], [2.095, 0.77, 23.869], [10.18, 3.179, 13.801], [0.232, 5.824, 20.107], [2.046, 6.029, 21.919], [10.153, 7.771, 23.936], [7.297, 2.528, 21.926], [3.732, 1.827, 12.855], [9.047, 0.955, 16.068], [3.265, 6.226, 14.575], [7.307, 4.399, 14.086], [10.302, 9.711, 16.063], [10.436, 2.704, 15.789], [10.056, 1.645, 10.922], [9.863, 6.07, 18.296], [2.836, 4.399, 18.167], [6.092, 4.959, 12.326], [8.754, 8.46, 11.91], [0.196, 4.615, 12.344], [2.789, 8.159, 13.849], [7.271, 6.793, 16.712], [7.251, 0.889, 17.309], [3.941, 4.398, 16.268], [4.689, 3.59, 13.681], [6.246, 0.63, 19.402], [8.904, 3.054, 18.225], [6.875, 9.252, 17.029], [5.506, 6.138, 14.721], [1.278, 3.377, 17.146], [7.691, 7.753, 14.338]]}, "structure_after_r2SCAN": {"cell_angstrom": [10.5, 10.5, 29.0], "elements": "O O O O Si O O Si Si Si O O Si O O O O Si Si O O O O O Si Si O Si O O O O O Si Si Si O Si Si Si Si O O O O O O Si O O O O O O O O O O Si Si Si O O Si O O Si O O O Si O O O O O Hf O O Hf O O O O Hf O O O O O O O Hf O Hf O Hf O O Hf O O Hf Hf Hf Hf O Hf Hf O O Hf O O Hf O O O O O O Hf Hf O Hf O O O O O Hf Hf Hf O O Hf O Hf O O Hf O O O Lu O Ce O Lu Ce O O Ce Ce O Ce O O Ce O O O O O O O O", "tags": "10110100000110001001000101100101011111111000110110010101111011101001000121111222212212211111221112221112111221121212212121112112121222221221122211111111111111111111111", "positions_angstrom": [[2.355, 6.103, 10.279], [8.428, 9.501, 7.21], [1.328, 2.572, 9.305], [2.027, 2.175, 11.755], [6.46, 1.243, 5.733], [4.231, 6.18, 12.207], [7.334, 5.438, 5.45], [0.918, 10.482, 6.248], [5.293, 10.36, 7.978], [8.407, 6.592, 5.909], [3.147, 2.494, 5.816], [10.165, 9.063, 14.048], [7.484, 8.073, 11.052], [2.041, 4.934, 5.787], [6.105, 4.55, 7.7], [6.341, 0.931, 7.326], [5.053, 10.336, 9.579], [0.314, 2.493, 8.06], [7.405, 8.448, 7.905], [1.577, 0.049, 9.953], [0.814, 1.424, 6.97], [8.409, 8.034, 5.078], [5.873, 8.886, 7.517], [4.788, 5.258, 9.922], [0.693, 5.272, 6.654], [4.861, 9.311, 10.823], [5.58, 1.742, 11.773], [3.574, 0.929, 5.862], [9.287, 2.164, 8.453], [5.282, 2.706, 9.392], [3.861, 0.274, 7.337], [3.888, 9.9, 11.994], [2.281, 0.068, 5.35], [0.617, 9.533, 9.067], [7.718, 4.017, 18.06], [9.198, 8.002, 13.368], [7.152, 6.532, 11.39], [0.974, 6.466, 9.479], [9.061, 1.132, 9.705], [0.239, 6.242, 16.724], [3.788, 9.479, 13.635], [7.872, 6.982, 7.401], [10.147, 10.115, 5.299], [5.003, 0.852, 5.064], [6.262, 9.01, 11.545], [0.693, 8.048, 9.671], [0.218, 3.897, 7.319], [6.41, 2.227, 10.512], [3.327, 0.384, 14.25], [9.927, 5.966, 5.883], [1.153, 6.205, 7.882], [4.252, 7.93, 10.191], [7.592, 0.254, 5.073], [7.553, 4.232, 16.45], [3.555, 4.084, 7.827], [7.501, 1.104, 10.053], [1.857, 6.376, 16.617], [7.231, 3.587, 10.873], [1.195, 1.53, 10.561], [6.264, 4.364, 6.068], [3.874, 6.432, 10.655], [9.649, 10.178, 9.314], [10.439, 5.545, 10.327], [4.898, 4.13, 8.741], [1.885, 5.061, 13.454], [6.743, 2.852, 5.619], [3.355, 4.049, 6.202], [6.095, 1.85, 15.86], [0.94, 9.397, 7.452], [4.732, 4.597, 5.513], [8.635, 9.6, 5.601], [7.615, 8.384, 9.484], [4.8, 9.464, 22.028], [9.942, 7.608, 16.4], [1.472, 0.622, 16.464], [1.132, 0.991, 19.328], [5.77, 3.754, 15.32], [7.569, 0.718, 23.788], [2.271, 9.463, 21.822], [1.029, 2.465, 23.41], [7.568, 7.72, 23.8], [4.585, 4.216, 20.164], [7.568, 4.213, 23.794], [5.125, 4.219, 23.837], [6.068, 7.976, 15.551], [5.125, 7.713, 23.839], [4.804, 2.467, 22.023], [9.693, 7.73, 20.13], [6.708, 7.904, 19.423], [7.391, 5.37, 18.921], [4.575, 6.078, 18.258], [4.21, 7.717, 20.195], [6.274, 2.465, 23.417], [10.047, 9.464, 22.031], [3.191, 7.664, 18.038], [1.296, 3.947, 19.699], [5.175, 2.247, 19.746], [5.127, 0.717, 23.839], [7.52, 5.973, 21.839], [6.272, 9.464, 23.42], [4.036, 0.601, 20.289], [6.53, 2.979, 18.45], [2.58, 0.497, 18.058], [1.023, 5.965, 23.413], [10.286, 2.57, 19.738], [10.51, 9.658, 19.696], [9.328, 9.506, 18.134], [3.686, 7.715, 22.308], [6.268, 5.966, 23.42], [2.071, 6.355, 19.137], [4.156, 9.545, 18.203], [8.933, 7.717, 22.322], [9.648, 6.382, 13.401], [7.518, 9.466, 21.835], [5.654, 6.076, 19.846], [4.803, 5.967, 22.02], [10.381, 4.219, 23.841], [1.606, 9.082, 18.435], [2.322, 7.718, 23.786], [3.798, 2.18, 18.302], [10.049, 5.968, 22.027], [8.29, 5.782, 15.0], [5.345, 9.474, 19.829], [9.33, 0.762, 20.25], [3.689, 4.216, 22.305], [5.275, 9.092, 14.162], [10.085, 5.085, 15.777], [2.275, 2.468, 21.822], [4.167, 7.679, 16.257], [2.322, 4.212, 23.779], [8.326, 7.665, 18.14], [3.69, 0.715, 22.305], [8.936, 4.217, 22.32], [10.382, 0.716, 23.84], [10.051, 2.469, 22.027], [1.027, 9.463, 23.412], [9.384, 4.29, 20.341], [8.939, 0.716, 22.317], [2.322, 0.713, 23.776], [10.299, 3.134, 13.742], [0.409, 5.767, 20.008], [2.272, 5.972, 21.826], [10.38, 7.713, 23.844], [7.524, 2.471, 21.833], [3.812, 1.814, 12.814], [9.174, 0.917, 16.003], [3.403, 6.208, 14.478], [7.428, 4.335, 13.938], [10.448, 9.669, 16.003], [10.523, 2.685, 15.723], [10.076, 1.616, 10.919], [10.034, 5.982, 18.199], [2.983, 4.352, 18.062], [6.166, 4.86, 12.183], [8.825, 8.474, 11.863], [0.304, 4.6, 12.258], [2.837, 8.173, 13.827], [7.466, 6.744, 16.637], [7.347, 0.854, 17.179], [4.074, 4.353, 16.196], [4.725, 3.63, 13.628], [6.41, 0.578, 19.296], [9.067, 3.006, 18.124], [6.982, 9.216, 16.948], [5.704, 6.043, 14.723], [1.376, 3.342, 17.101], [7.827, 7.736, 14.282]]}, "run_times": ["melt and quench of 2 cells with the learned potential PET-MAD, 64 runs (167 atoms): 2,022 to 11,481 s each on 4 vCPUs (AMD EPYC, Intel Xeon).", "r²SCAN relaxation, 128 runs (167 atoms): 419 to 11,751 s each on 16 vCPUs (AMD EPYC, Intel Xeon).", "HSE06 single point, 4 runs (167 atoms): 603 to 1,278 s each on 16 vCPUs (AMD EPYC, Intel Xeon)."]}